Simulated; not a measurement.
{"formula": "Cr2Rh3Ir4", "space_group": "C2/m", "property": "orbital make-up of the electronic states", "method": {"name": "r²SCAN, with Löwdin's projections of the states", "program": "our DFT code", "known_error": "In our tests on 61 crystals, our DFT code and VASP agreed within 0.05 eV on a centre and 1 point on a share nine times in ten, but another choice of orbitals often changes a share by 10 to 60% of itself, and typically moves a centre by 0.1 eV, or by 0.3 for an early metal's d and 0.7 for a metal's p."}, "notes": ["Our DFT code projects the states on free atoms' orbitals, made orthogonal by Löwdin's method, and our own script averages over energy, so counts and shares are approximate.", "A shell's centre is the mean energy of the middle 80% of its filled states, over all its element's atoms, and its marks are the means around their 10% and 90% points. Its count includes its share of the bonds, so a formally empty shell has one too.", "Energies are from the Fermi level, and states are counted down to −12 eV, or −17 for Cr 3d. A shell may have gaps between its marks, so its centre is a mean and needn't be a level. Weight in a distant band can pull a mark far out, and the centre too.", "Densities of states are of both spins, and are converged to about 5%, except beside narrow peaks and in dips. Those at the Fermi level are averaged over about 0.1 eV, so beside a steep edge they take in its tail.", "The rest of the states lies in shells that aren't named, such as most elements' outer s, or in no orbital, as between the atoms. Most metals' empty p shells aren't projected on, so their neighbours' counts and shares take in part of that weight.", "These states are calculated without spin–orbit coupling, which would split Ir 5d.", "The remaining notes are on the crystal's structure and ground state.", "r²SCAN puts the magnetic metals Cr, Fe and Co too low in energy beside many of their compounds, so one that has been made can seem unstable, most of all where that element is among its competing phases.", "r²SCAN can give a metal moments that are too large, or that the real one lacks, and can choose the wrong order."], "values": {"filled_shells": {"Cr 3d": {"electrons_per_atom": 5.0, "centre_eV": -2.23, "lower_mark_eV": -5.3, "upper_mark_eV": -0.5}, "Rh 4d": {"electrons_per_atom": 8.2, "centre_eV": -3.29, "lower_mark_eV": -5.9, "upper_mark_eV": -0.9}, "Ir 5d": {"electrons_per_atom": 7.8, "centre_eV": -3.59, "lower_mark_eV": -6.0, "upper_mark_eV": -0.9}}, "states_at_the_fermi_level_per_eV_per_atom": 0.91, "mean_states_per_eV_per_atom_in_ranges_from_the_fermi_level": {"−1.5 to 0 eV": 1.15, "−0.3 to 0 eV": 0.86, "0 to 0.3 eV": 0.94, "0 to 1.5 eV": 0.89}, "shares_at_the_fermi_level_percent": {"Ir 5d": 40, "Rh 4d": 34, "Cr 3d": 21, "the rest": 6}, "states_at_the_fermi_level_per_eV_per_atom_of_its_element": {"Cr 3d": 0.84, "Rh 4d": 0.92, "Ir 5d": 0.81}}, "structure": {"cell": {"a": 8.493, "b": 3.81, "c": 8.065, "beta": 108.51}, "sites": [["Cr", "4i", 0.3349, 0, 0.7812], ["Rh", "2a", 0, 0, 0], ["Rh", "4i", 0.3314, 0, 0.4454], ["Ir", "4i", 0.0029, 0, 0.6669], ["Ir", "4i", 0.3357, 0, 0.1111]], "relaxed_in": "r²SCAN", "starting_structure": "a calculated one from the Alexandria database"}, "ground_state": {"method": "r²SCAN", "program": "our DFT code", "energy_above_hull_meV_per_atom": 50, "magnetic_order": "antiferromagnetic"}, "notes_on_the_results": {"notes": ["Within 1.5 eV of the Fermi level the density of states, per eV and atom and averaged over about 0.1 eV, is highest (1.47) at −1.20 eV. Within 1.5 eV of the Fermi level it is lowest (0.53) at the upper end of that range."]}, "run_times": {"this_property": ["Our DFT code, r²SCAN single point with density of states (18 atoms, 225 k-points, 1,224-point k-mesh for the density of states, spin-polarised): 2.3 min on 16 vCPUs (Intel Xeon)."]}}